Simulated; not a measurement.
{"formula": "Sc2ZrN", "space_group": "Immm", "property": "Bader charges", "method": {"name": "r²SCAN, with Bader's analysis of the density", "program": "our DFT code", "known_error": "In our tests on over 100 crystals, our DFT code's and VASP's mean charges of an element differed by 0.01 e in the median, and by about 0.3 e at most, in perchlorates, where our DFT code's match a calculation with all the electrons."}, "notes": ["A Bader charge is not an oxidation state: in a salt it's usually smaller, and in an alloy it also counts how the atoms share the space.", "Our own script averages the atoms' charges, and gives any maximum of the density on a bond between two like atoms of a non-metal or metalloid to those atoms.", "Electrons between the atoms, as in an electride, count as an atom's unless the density has a maximum there."], "values": {"mean_charges_e": {"Sc": 1.25, "Zr": -0.4, "N": -2.1}, "mean_basin_volumes_Å3": {"Sc": 14.3, "Zr": 30.4, "N": 14.4}}, "structure": {"cell": {"a": 3.282, "b": 4.475, "c": 9.999}, "sites": [["Sc", "4i", 0, 0, 0.3481], ["Zr", "2a", 0, 0, 0], ["N", "2d", 0.5, 0, 0.5]], "relaxed_in": "r²SCAN", "starting_structure": "a calculated one from the Alexandria database"}, "ground_state": {"method": "r²SCAN", "program": "our DFT code", "energy_above_hull_meV_per_atom": 106, "magnetic_order": "none"}, "run_times": {"this_property": ["Our DFT code, r²SCAN single point with Bader charges (4 atoms, 3,000 k-points): 21 s on 4 vCPUs (AMD EPYC)."]}}